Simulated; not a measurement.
{"material": "amorphous SiO₂/largely crystalline HfO₂ with an oxide layer of 50% Sc and 50% Ta, at 10.9×10¹⁴ cations/cm²", "family": "thinner and thicker dipole layers between amorphous silica and largely crystalline hafnia", "design": {"dopant": "Ta", "codopant": "Sc", "share": 50, "cations": 12}, "added_cations_1e14_per_cm2": {"Sc": 5.44, "Ta": 5.44}, "method": "Learned potentials made this structure. NEP89 quenched the two films, and PET-MAD relaxed them, and then, with every mass set to 25 u, melted the middle of the stack at 5000 K, held it at 3200 K for 4.5 ps, cooled it to 1400 K in 9 ps and then to 100 K, and relaxed it. r²SCAN at 500 eV (PAW, Γ point, dipole correction) then relaxed it for up to 12 steps, towards 0.12 eV/Å. Atoms tagged 0 stayed where the potentials put them, and those tagged 2 moved as one body. The undoped stacks' and crystalline oxides' values were calculated beforehand in the DFT code, with the same PAW files. A threshold shift is the vacuum step of a blank, which is the same stack with a layer of HfO₂, less this stack's. The blank's layer has as many cations as this one. What HSE06 adds to the blank is taken from a blank with eight. No cell was tested for whether bonds still join the silica to the hafnia.", "check_against_measurements": "At this dose the method failed its check. With La, Al and Y, mean shifts from the blank were 0.37 V off, where predicting no shift gives 0.29, though the three came out in the measured order. From the stack with no layer, which wasn't the check's zero, they were 0.20 V off. The measured values were interpolated or scaled from other doses, and the other elements and quantities are unchecked at this one. Measured with Sc alone, in other stacks: −0.05 V for a whole film of its oxide, with fixed charge taken out (Adachi et al., ECS Transactions 11(4), 157, 2007). Measured with Ta alone, in other stacks: about +0.1 V from a cap of unknown dose (Sato et al., VLSI Symposium 2008).", "limits": "There is no silicon channel, gate metal or fixed charge, and the layer was put at the interface by hand. The potentials have no explicit long-range electrostatics. PET-MAD's energies favour large dipoles more than r²SCAN's do, so it probably exaggerates differences between layers. The slab's free faces can set its gap. The melt's height is fixed by an assumed volume for each oxide, which the added thickness mostly repeats.", "note": "This is one small glass. Its step scatters from glass to glass by 0.6 to 1.2 V, depending on the layer, so only the mean of many is a prediction. A state's shares are as the DFT code divides it among the atoms, and another division would give other shares.", "zero_of_the_shifts": "The blank only adds HfO₂ to HfO₂, which should shift nothing, yet its vacuum step lies 0.41 ± 0.05 V from that of the stack with no layer, for an unknown cause. So the zero of these shifts is unsure by about that much, and those from the blank were mostly more negative than the measured ones. This layer's mean shift is negative from the blank and positive from the stack with no layer, so the calculation doesn't show which way it moves a threshold.", "threshold_shift_of_all_cells_V": {"mean": -0.111, "standard_error": 0.075, "cells": 128, "mean_from_the_stack_with_no_layer": 0.299}, "r2SCAN": {"vacuum_step_hafnia_less_silica_eV": -1.056, "slab_gap_eV": 3.609, "highest_filled_state_shares": {"O": 0.95, "Si": 0.0, "Hf": 0.05, "Sc": 0.0, "Ta": 0.0}, "lowest_empty_state_shares": {"O": 0.33, "Si": 0.01, "Hf": 0.04, "Sc": 0.23, "Ta": 0.4}, "threshold_shift_V": -0.012, "largest_force_left_eV_per_angstrom": 0.09, "dopants": {"Sc": {"effective_coordination_number": 4.7, "oxygen_bond_angstrom": 2.052, "share_of_its_oxygens_on_Si": 0.23, "share_of_its_oxygens_on_Hf": 0.58}, "Ta": {"effective_coordination_number": 4.79, "oxygen_bond_angstrom": 1.918, "share_of_its_oxygens_on_Si": 0.19, "share_of_its_oxygens_on_Hf": 0.48}}, "Si_O_Si_bridges": 43, "oxygens_on_one_Si": 10, "O_O_bonds": 0}, "HSE06_on_that_structure": {"vacuum_step_hafnia_less_silica_eV": -1.155, "slab_gap_eV": 4.756}, "structure_from_the_learned_potentials": {"cell_angstrom": [10.5, 10.5, 30.0], "elements": "O O Si O Si O Si O O O O Si O Si O O Si O O O O O O Si O O O O Si O O O Si Si Si O O Si O O Si O Si O O Si Si O O Si O Si Si O Si Si O O O O O O O O O O O Si O O Si Si O O Hf Hf O O O Hf Hf O O O O Hf Hf O Hf O Hf Hf O O O O O O O Hf Hf O O O O O O O O O Hf Hf O O O Hf Hf O O Hf O Hf O O O O Hf O Hf Hf O Hf Hf O O O O O Hf O Hf O O O Sc O O O Ta O Ta O O O Ta O O O Ta Sc O Sc O Ta O Sc Ta O O O Sc O O O O O O O O Sc", "tags": "000011001110110101010000001100001000010110110011101011110100011001001010111221221112122122212111212211112111122112121222212221112221122212121221111111111111111111111111111111111111", "positions_angstrom": [[2.664, 7.051, 7.224], [5.564, 3.476, 7.695], [6.219, 0.589, 6.725], [2.446, 10.055, 8.635], [6.663, 3.207, 10.628], [7.255, 9.991, 9.992], [6.163, 3.412, 6.194], [1.375, 8.033, 5.191], [1.95, 9.718, 12.674], [6.361, 6.71, 9.604], [8.607, 6.083, 12.527], [8.824, 4.387, 7.012], [7.56, 4.554, 10.562], [6.17, 1.611, 13.096], [7.292, 1.156, 7.837], [2.086, 4.403, 11.936], [5.41, 6.345, 5.701], [3.849, 7.199, 9.528], [6.736, 7.254, 5.392], [10.461, 8.532, 12.99], [0.376, 8.959, 7.442], [8.032, 5.595, 7.692], [9.531, 3.603, 8.253], [0.558, 3.048, 8.275], [3.46, 4.846, 8.273], [6.916, 9.828, 5.99], [0.147, 0.49, 14.365], [7.717, 2.018, 10.14], [0.179, 8.973, 5.844], [4.008, 6.889, 5.007], [3.392, 2.081, 8.295], [5.607, 4.732, 5.377], [0.814, 3.711, 11.215], [7.649, 8.38, 6.182], [3.836, 6.4, 8.15], [9.908, 4.815, 5.872], [5.872, 1.86, 5.728], [1.231, 8.5, 11.792], [5.21, 6.528, 7.3], [0.805, 8.916, 10.28], [0.886, 9.608, 13.93], [7.77, 8.082, 7.793], [5.126, 7.136, 10.523], [8.852, 6.754, 9.921], [9.162, 8.438, 5.545], [3.307, 0.58, 7.673], [7.739, 6.786, 8.753], [8.612, 8.859, 15.244], [10.22, 4.835, 10.88], [0.934, 4.253, 5.766], [0.084, 2.544, 12.074], [4.21, 3.451, 8.559], [8.075, 0.688, 9.233], [5.807, 0.439, 12.057], [0.682, 9.755, 8.855], [6.543, 9.642, 11.417], [0.987, 2.714, 5.145], [5.116, 3.327, 10.014], [1.383, 4.032, 7.296], [1.86, 5.415, 5.133], [4.829, 0.07, 7.421], [1.183, 3.027, 9.753], [9.687, 0.142, 9.146], [2.594, 0.757, 6.218], [7.766, 3.491, 6.213], [6.506, 2.942, 12.243], [0.278, 0.039, 5.337], [2.464, 6.873, 5.604], [5.348, 8.566, 11.194], [0.528, 1.597, 7.526], [8.787, 5.539, 11.039], [1.073, 1.298, 5.996], [2.05, 1.808, 19.358], [3.721, 4.338, 14.054], [8.802, 5.265, 20.863], [2.487, 8.803, 24.572], [1.017, 8.806, 23.179], [5.179, 1.949, 16.757], [8.988, 8.814, 22.972], [2.489, 1.801, 24.572], [8.719, 9.077, 20.874], [2.414, 10.463, 21.055], [5.647, 9.785, 15.575], [1.342, 0.054, 24.993], [4.802, 1.387, 19.307], [2.488, 5.299, 24.57], [10.405, 3.552, 23.457], [2.137, 5.236, 19.14], [7.742, 5.304, 24.556], [3.786, 7.052, 24.942], [5.151, 7.053, 23.467], [3.448, 1.722, 20.885], [3.785, 0.052, 24.947], [7.632, 0.265, 20.531], [6.564, 4.328, 16.146], [9.183, 5.909, 16.159], [8.988, 1.803, 22.974], [4.833, 5.256, 19.221], [1.02, 5.302, 23.174], [5.149, 0.053, 23.469], [3.554, 5.248, 20.844], [7.674, 7.24, 20.394], [10.044, 3.227, 14.885], [10.076, 5.304, 19.299], [3.734, 8.807, 22.986], [7.57, 3.753, 21.053], [10.128, 7.157, 21.22], [4.977, 3.255, 21.28], [10.075, 1.784, 19.327], [6.264, 8.804, 23.173], [5.152, 3.552, 23.466], [0.792, 3.467, 19.665], [10.258, 3.826, 21.331], [6.266, 1.801, 23.18], [6.121, 7.316, 17.232], [10.407, 7.053, 23.455], [3.665, 8.858, 20.844], [9.039, 7.056, 24.925], [6.596, 0.051, 24.991], [7.741, 8.804, 24.558], [8.992, 5.305, 22.972], [5.988, 7.025, 19.352], [1.341, 3.553, 24.993], [9.037, 0.056, 24.935], [3.738, 1.8, 22.986], [4.97, 8.822, 19.282], [0.842, 0.133, 19.673], [1.946, 8.79, 19.236], [7.743, 1.802, 24.562], [10.403, 0.056, 23.459], [3.786, 3.549, 24.942], [5.859, 3.811, 17.99], [6.651, 2.042, 20.837], [6.266, 5.304, 23.172], [6.596, 3.557, 24.988], [1.344, 7.05, 24.988], [4.966, 7.003, 21.236], [9.036, 3.555, 24.928], [0.922, 6.896, 19.644], [3.738, 5.299, 22.986], [7.586, 10.389, 15.633], [1.02, 1.804, 23.177], [6.598, 7.055, 24.986], [4.925, 0.146, 21.437], [5.029, 7.919, 15.433], [7.074, 2.436, 18.842], [0.936, 10.424, 17.47], [3.498, 10.06, 17.265], [3.252, 5.805, 12.797], [4.71, 6.003, 11.634], [7.291, 6.019, 16.406], [2.478, 6.993, 20.955], [2.318, 2.165, 15.549], [1.594, 5.328, 15.559], [5.106, 0.326, 17.75], [1.057, 7.139, 17.571], [7.582, 9.064, 12.478], [7.556, 1.224, 13.946], [1.984, 8.793, 17.127], [8.488, 0.824, 18.589], [1.498, 8.951, 15.272], [2.754, 5.725, 17.195], [8.963, 1.112, 16.593], [0.023, 4.574, 16.037], [10.296, 10.293, 21.382], [8.429, 7.744, 13.558], [3.927, 2.959, 15.31], [9.566, 9.477, 19.123], [3.485, 7.522, 16.802], [7.207, 5.374, 18.371], [9.519, 1.916, 13.472], [4.023, 4.176, 16.887], [0.5, 3.464, 17.436], [3.79, 7.045, 14.067], [6.759, 6.852, 14.794], [6.936, 10.288, 17.68], [1.999, 7.101, 11.959], [4.962, 1.883, 14.118], [2.423, 3.579, 21.052], [0.453, 1.469, 16.34]]}, "structure_after_r2SCAN": {"cell_angstrom": [10.5, 10.5, 30.0], "elements": "O O Si O Si O Si O O O O Si O Si O O Si O O O O O O Si O O O O Si O O O Si Si Si O O Si O O Si O Si O O Si Si O O Si O Si Si O Si Si O O O O O O O O O O O Si O O Si Si O O Hf Hf O O O Hf Hf O O O O Hf Hf O Hf O Hf Hf O O O O O O O Hf Hf O O O O O O O O O Hf Hf O O O Hf Hf O O Hf O Hf O O O O Hf O Hf Hf O Hf Hf O O O O O Hf O Hf O O O Sc O O O Ta O Ta O O O Ta O O O Ta Sc O Sc O Ta O Sc Ta O O O Sc O O O O O O O O Sc", "tags": "000011001110110101010000001100001000010110110011101011110100011001001010111221221112122122212111212211112111122112121222212221112221122212121221111111111111111111111111111111111111", "positions_angstrom": [[2.664, 7.051, 7.224], [5.564, 3.476, 7.695], [6.219, 0.589, 6.725], [2.446, 10.055, 8.635], [6.691, 3.209, 10.586], [7.278, 9.964, 9.949], [6.163, 3.412, 6.194], [1.375, 8.033, 5.191], [1.789, 9.777, 12.464], [6.338, 6.676, 9.596], [8.594, 6.032, 12.52], [8.824, 4.387, 7.012], [7.607, 4.538, 10.504], [6.024, 1.622, 12.968], [7.292, 1.156, 7.837], [2.039, 4.367, 11.938], [5.41, 6.345, 5.701], [3.831, 7.212, 9.514], [6.736, 7.254, 5.392], [10.334, 8.532, 12.83], [0.376, 8.959, 7.442], [8.032, 5.595, 7.692], [9.531, 3.603, 8.253], [0.558, 3.048, 8.275], [3.46, 4.846, 8.273], [6.916, 9.828, 5.99], [-0.107, 0.554, 14.098], [7.746, 1.995, 10.142], [0.179, 8.973, 5.844], [4.008, 6.889, 5.007], [3.392, 2.081, 8.295], [5.607, 4.732, 5.377], [0.783, 3.724, 11.162], [7.649, 8.38, 6.182], [3.836, 6.4, 8.15], [9.908, 4.815, 5.872], [5.872, 1.86, 5.728], [1.129, 8.468, 11.677], [5.21, 6.528, 7.3], [0.739, 8.842, 10.162], [0.698, 9.71, 13.691], [7.77, 8.082, 7.793], [5.103, 7.124, 10.508], [8.816, 6.794, 9.932], [9.162, 8.438, 5.545], [3.307, 0.58, 7.673], [7.721, 6.785, 8.749], [8.497, 8.842, 15.172], [10.254, 4.906, 10.81], [0.934, 4.253, 5.766], [-0.037, 2.56, 11.924], [4.21, 3.451, 8.559], [8.092, 0.676, 9.212], [5.731, 0.493, 11.861], [0.682, 9.768, 8.823], [6.503, 9.663, 11.346], [0.987, 2.714, 5.145], [5.137, 3.321, 10.005], [1.383, 4.032, 7.296], [1.86, 5.415, 5.133], [4.829, 0.07, 7.421], [1.216, 3.039, 9.729], [9.699, 0.17, 9.129], [2.594, 0.757, 6.218], [7.766, 3.491, 6.213], [6.564, 2.95, 12.206], [0.278, 0.039, 5.337], [2.464, 6.873, 5.604], [5.329, 8.567, 11.145], [0.528, 1.597, 7.526], [8.799, 5.55, 11.012], [1.073, 1.298, 5.996], [1.848, 2.02, 19.017], [3.72, 4.438, 13.995], [8.55, 5.451, 20.521], [2.251, 9.033, 24.227], [0.78, 9.036, 22.833], [5.066, 2.034, 16.479], [8.751, 9.044, 22.626], [2.253, 2.031, 24.226], [8.534, 9.247, 20.538], [2.229, 10.679, 20.714], [5.481, 9.924, 15.466], [1.105, 0.284, 24.648], [4.589, 1.63, 18.932], [2.252, 5.529, 24.224], [10.168, 3.782, 23.111], [1.909, 5.435, 18.834], [7.505, 5.534, 24.211], [3.55, 7.282, 24.597], [4.915, 7.283, 23.121], [3.25, 1.948, 20.523], [3.549, 0.282, 24.602], [7.453, 0.447, 20.263], [6.255, 4.429, 15.928], [8.931, 5.964, 15.784], [8.752, 2.033, 22.629], [4.597, 5.461, 18.917], [0.784, 5.532, 22.828], [4.913, 0.283, 23.124], [3.312, 5.452, 20.513], [7.442, 7.423, 20.061], [9.846, 3.256, 14.588], [9.839, 5.505, 18.962], [3.497, 9.037, 22.641], [7.341, 3.94, 20.774], [9.895, 7.377, 20.885], [4.761, 3.471, 20.923], [9.901, 1.994, 18.971], [6.027, 9.034, 22.828], [4.916, 3.782, 23.121], [0.582, 3.68, 19.333], [10.033, 4.043, 20.986], [6.029, 2.031, 22.834], [5.948, 7.466, 16.973], [10.17, 7.283, 23.11], [3.418, 9.049, 20.504], [8.802, 7.286, 24.579], [6.359, 0.281, 24.646], [7.504, 9.034, 24.213], [8.755, 5.535, 22.626], [5.758, 7.204, 19.042], [1.105, 3.783, 24.648], [8.8, 0.286, 24.589], [3.501, 2.03, 22.64], [4.762, 9.078, 18.938], [0.65, 0.332, 19.348], [1.746, 8.966, 18.936], [7.507, 2.032, 24.217], [10.167, 0.286, 23.114], [3.549, 3.779, 24.597], [5.576, 3.888, 17.778], [6.444, 2.198, 20.581], [6.029, 5.534, 22.827], [6.36, 3.787, 24.642], [1.107, 7.28, 24.642], [4.727, 7.251, 20.891], [8.8, 3.785, 24.582], [0.68, 7.081, 19.313], [3.501, 5.529, 22.64], [7.481, 10.401, 15.498], [0.783, 2.034, 22.832], [6.361, 7.285, 24.64], [4.747, 0.415, 21.088], [4.848, 8.054, 15.255], [6.899, 2.592, 18.586], [0.763, 10.577, 17.167], [3.313, 10.187, 16.944], [3.166, 5.826, 12.736], [4.673, 6.003, 11.614], [7.065, 6.079, 16.179], [2.238, 7.2, 20.637], [2.126, 2.229, 15.281], [1.393, 5.494, 15.126], [4.946, 0.363, 17.494], [0.831, 7.286, 17.245], [7.494, 9.132, 12.476], [7.351, 1.202, 13.854], [1.8, 8.936, 16.856], [8.284, 1.039, 18.344], [1.364, 9.078, 15.012], [2.504, 5.816, 16.872], [8.788, 1.217, 16.353], [-0.168, 4.706, 15.616], [10.092, 10.505, 21.04], [8.324, 7.736, 13.504], [3.778, 2.957, 15.15], [9.383, 9.656, 18.802], [3.294, 7.608, 16.608], [6.97, 5.494, 18.126], [9.242, 1.968, 13.197], [3.721, 4.179, 16.743], [0.341, 3.708, 17.077], [3.636, 7.147, 13.937], [6.539, 6.949, 14.575], [6.798, 10.382, 17.499], [1.903, 7.084, 11.858], [4.724, 1.904, 13.846], [2.195, 3.787, 20.726], [0.257, 1.626, 16.061]]}, "run_times": ["melt and quench of 2 cells with the learned potential PET-MAD, 64 runs (180 atoms): 2,666 to 7,675 s each on 4 vCPUs (AMD EPYC, Intel Xeon).", "r²SCAN relaxation, 128 runs (180 atoms): 144 to 955 s each on 16 vCPUs (AMD EPYC, Intel Xeon).", "HSE06 single point, 4 runs (180 atoms): 532 to 933 s each on 16 vCPUs (AMD EPYC)."]}